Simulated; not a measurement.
{"material": "amorphous Zr₂Al₂O₇", "defect": "C in place of Al", "method": "These results are calculated by density functional theory, in the hybrid HSE06 unless a key names another functional. The film is modelled by 6 periodic cells, with no surface, which were chosen from 8 for a low energy and a wide gap. First the learned potential PET-MAD-S 1.6 quenched them from the melt at about 60 K/ps, with springs to keep hot anions from pairing. r²SCAN then aged each by keeping whichever of over 100 local disturbances lowered it, and r²SCAN+rVV10 relaxed it to zero stress. Plain r²SCAN then relaxed its atoms once more. Each site is a random Al atom of a cell. The film only relaxes about the defect, and isn't melted or annealed with it, so an impurity that was there during growth may be bonded otherwise. Our plane-wave PAW DFT code relaxed each charge at fixed volume and spin, first in r²SCAN (500 eV) from distorted starts and from the neighbouring charges' structures, and then in HSE06 (450 eV) from the best of those, at Γ. Spin–orbit coupling and zero-point motion are left out. Charged cells have Kumagai and Oba's correction, and vertical levels that of Gake et al., both in our own code, with the film's dielectric constants from perturbation theory in r²SCAN, at Γ in one to three of its cells.", "known_error": "In our tests, mostly on vacancies, H and main-group guests in oxides and nitrides, a site's thermodynamic level in HSE06 moved by 0.05 eV in VASP at the same structures (root mean square), by 0.2 in a cell four times as large, and by 0.2 with 60% more starts, which moved a mean of six sites by 0.1. Most hardly moved, and a few by 1 eV or more. Those starts moved HSE06's vertical levels by 0.4 eV, and formation energies in both HSE06 and r²SCAN by 0.2, apart from two sites in Si₃N₄. Where we compared them, HSE06's gaps of such cells lay from about 1.5 eV under measured ones (SiO₂ and AlN) to about 1 over (Nb₂O₅), so whether a level near an edge is in a real film's gap isn't settled.", "check_against_measurements": "In HSE06, eleven vertical levels in amorphous oxides were 0.9 eV from measured absorption, photoemission and detrapping energies (root mean square), which misses our bar of 0.6, though an absorption also has the attraction that these leave out. The error in a change was 1.2 eV, against 2.1 for predicting none. HSE06's thermodynamic levels in two silicate glasses failed against redox potentials in melts: under 80% of pairs were in order, and changes were worse than predicting none. A melt compensates each charge and these cells don't, and the errors follow the defect's charge, by about 1 eV for each unit.", "definitions": "A level is the Fermi level at which two relaxed charges are equal in energy, whatever barrier lies between them. A vertical level keeps the atoms of its first charge, and has no attraction between electron and hole. Each method's edges are its own highest filled and lowest empty levels of the same cell with nothing added. They can be tail states, and they and the film's own traps can lie on the miscoordinated atoms that a fast quench leaves. U is the level at which a charge gains an electron less that at which it loses one. It is given only at sites where every carrier is on or beside the defect, and the spin on the C changes in both steps with no bond between anions made or broken, so its mean needn't be the difference of the mean levels. A carrier counts as spread if under about half of it lies in a sphere of 15 atoms' volume. So small a cell can't hold a shallow, hydrogen-like state. A state with no unpaired electron is spin-restricted. Each method has its own state of each charge, which is the lowest that it found, except that one with a spread carrier has to be 0.7 eV lower to count, and one with a carrier trapped elsewhere 0.5 eV. Charges that weren't tried can be lower, as the film itself can trap further carriers. A bond is any contact within 0.45 Å of the covalent radii's sum that no third atom bridges at over 80°. Formation energies have the Fermi level at the method's own valence edge, and exchange atoms with graphite and fcc Al. They leave out what the glass itself gained, where undoing the defect shows a gain. If the C held all the change, its formal valence would be the charge plus 3. An atom's spin or share is that in its Voronoi cell.", "charges_tried": ["+1", "0", "−1"], "site": "2 of 6", "place_angstrom": [2.34, 6.41, 5.36], "bonds_of_the_Al_that_was_there_in_r2scan": "O at 1.78, O at 1.83, O at 1.84, O at 1.85, O at 1.87 Å", "the_host_cells_atoms_by_number_of_bonds_in_r2scan": {"Al": {"4": 7, "5": 10, "6": 3}, "O": {"2": 1, "3": 44, "4": 24, "5": 1}, "Zr": {"5": 1, "6": 4, "7": 10, "8": 5}}, "structure_before_relaxing_made_from_the_r2scan_host": {"lattice_angstrom": [[10.906, -0.056, -0.169], [-0.057, 10.584, 0.031], [-0.17, 0.031, 10.558]], "positions_angstrom": {"Al1": [3.55, 3.93, 9.39], "Al2": [6.1, 5.06, 1.66], "Al3": [6.37, 8.73, 8.16], "Al4": [7.37, 2.56, -0.12], "Al5": [3.26, 8.27, 7.89], "Al6": [9.19, 10.02, 7.3], "Al7": [7.34, 7.09, 10.39], "Al8": [6.21, 3.18, 7.43], "Al9": [3.85, 9.82, 2.45], "Al10": [1.69, 1.82, 9.35], "Al11": [5.55, 7.2, 3.31], "Al12": [10.15, 10.46, 10.35], "Al13": [8.52, 5.2, 7.94], "Al14": [10.39, 1.71, 5.35], "Al15": [9.75, 10.48, 2.83], "Al16": [2.32, 9.44, 0.17], "Al17": [3.51, 9.02, 5.2], "Al18": [0.51, 7.87, 9.12], "Al19": [1.7, 11.08, 6.83], "O20": [8.63, 7.05, 11.61], "O21": [9.28, 9.27, 5.56], "O22": [7.06, 4.76, 7.01], "O23": [3.32, 0.02, 4.25], "O24": [10.43, 8.75, 7.73], "O25": [4.67, 5.93, 2.3], "O26": [8.99, 6.41, 6.73], "O27": [6.18, 1.02, -0.25], "O28": [7.41, 1.8, 1.68], "O29": [6.36, 7.21, 7.3], "O30": [5.49, 0.22, 2.3], "O31": [6.04, 6.27, 0.26], "O32": [1.94, 3.55, 8.69], "O33": [9.99, 4.17, 8.03], "O34": [9.24, 3.93, 2.27], "O35": [2.39, 9.46, 6.8], "O36": [4.09, 9.04, 0.71], "O37": [6.7, 1.2, 4.71], "O38": [6.93, 7.88, 4.49], "O39": [4.21, 8.38, 3.57], "O40": [0.64, 4.02, 0.69], "O41": [9.15, 10.62, 1.08], "O42": [0.5, 9.16, -0.08], "O43": [4.7, 9.33, 8.39], "O44": [0.96, 0.86, 5.25], "O45": [6.14, 3.69, 0.49], "O46": [4.06, 6.75, 8.67], "O47": [0.84, 3.34, 3.15], "O48": [7.54, 2.78, 8.6], "O49": [1.65, 8.02, 4.74], "O50": [10.92, 3.38, 5.59], "O51": [9.26, 1.2, 6.61], "O52": [9.32, 6.59, 4.29], "O53": [0.67, 1.4, 7.9], "O54": [0.88, 6.72, 7.64], "O55": [3.35, 5.02, 0.09], "O56": [2.49, 0.24, 9.57], "O57": [-0.05, 6.53, 10.08], "O58": [3.41, 3.38, 2.35], "O59": [6.54, 8.3, 1.95], "O60": [11.32, 0.77, 2.28], "O61": [11.07, 1.51, 10.19], "O62": [7.11, 5.95, 2.95], "O63": [2.27, 8.2, 9.41], "O64": [4.89, 4.11, 8.3], "O65": [5.38, 5.88, 4.95], "O66": [2.07, 9.42, 2.02], "O67": [2.35, 6.92, 1.37], "O68": [2.64, 5.55, 3.83], "O69": [3.66, 2.33, 10.12], "O70": [8.97, 2.99, 10.47], "O71": [9.2, 0.17, 8.93], "O72": [9.46, 1.5, 3.8], "O73": [3.62, 7.45, 6.23], "O74": [7.02, 8.71, 9.83], "O75": [3.27, 2.56, 4.76], "O76": [5.43, 3.31, 5.74], "O77": [3.28, 1.29, 7.22], "O78": [8.42, 4.11, 4.71], "O79": [0.2, 5.95, 2.46], "O80": [8.19, 5.76, 9.53], "O81": [10.3, 8.76, 2.85], "O82": [5.84, 3.52, 2.98], "O83": [8.05, 9.89, 3.18], "O84": [5.15, 9.82, 5.7], "O85": [5.7, 1.45, 7.48], "O86": [7.44, 9.72, 7.21], "O87": [2.92, 5.02, 6.4], "O88": [0.59, 5.84, 5.43], "O89": [3.26, 0.96, 1.84], "Zr90": [4.24, 4.26, 4.19], "Zr91": [4.08, 6.97, 0.2], "Zr92": [8.42, 7.77, 2.87], "Zr93": [4.92, 5.83, 7.11], "Zr94": [7.63, 2.58, 3.56], "Zr95": [2.12, 1.52, 3.42], "Zr96": [1.18, 7.86, 2.78], "Zr97": [10.49, 2.47, 1.46], "Zr98": [7.51, 5.91, 5.24], "Zr99": [4.69, 1.32, 5.65], "Zr100": [6.97, 10.15, 1.22], "Zr101": [7.13, 9.82, 5.18], "Zr102": [10.48, 7.59, 5.98], "Zr103": [9.57, 2.16, 8.51], "Zr104": [4.47, 0.68, 8.89], "Zr105": [0.96, 4.65, 7.22], "Zr106": [4.93, 2.12, 1.46], "Zr107": [10.36, 4.63, 3.93], "Zr108": [2.13, 4.92, 1.82], "Zr109": [9.77, 5.38, 10.95], "C110": [2.34, 6.41, 5.36]}}, "gap_in_hse06_ev": 5.45, "gap_in_r2scan_ev": 4.21, "levels": [{"charges": "+1/0", "above_valence_edge_in_hse06_ev": 4.6, "below_conduction_edge_in_hse06_ev": 0.84, "above_valence_edge_in_r2scan_ev": 3.65}, {"charges": "0/−1", "above_valence_edge_in_hse06_ev": 3.62, "below_conduction_edge_in_hse06_ev": 1.82, "above_valence_edge_in_r2scan_ev": 2.9}, {"charges": "+1/−1", "above_valence_edge_in_hse06_ev": 4.11, "below_conduction_edge_in_hse06_ev": 1.33, "above_valence_edge_in_r2scan_ev": 3.27}], "vertical_levels": [{"from_charge": "0", "to_charge": "+1", "above_valence_edge_in_hse06_ev": 2.18, "below_conduction_edge_in_hse06_ev": 3.27}, {"from_charge": "−1", "to_charge": "0", "above_valence_edge_in_hse06_ev": 0.5, "below_conduction_edge_in_hse06_ev": 4.94}], "u_by_charge_in_hse06_ev": {"0": -0.98}, "states_in_hse06": [{"charge": "+1", "unpaired_electrons": 0, "lowest_of_the_charges_tried_at_fermi_levels": "below 4.11 eV", "formation_energy_in_r2scan_ev": 3.75, "correction_included_in_hse06_ev": 0.08, "bonds_of_the_added_C": "O at 1.26, O at 1.26, O at 1.29 Å", "unpaired_electrons_tried_in_either_method": [0], "starts": {"HSE06": 1, "r²SCAN": 8}, "largest_force_ev_per_angstrom": 0.016, "relaxed_positions_of_atoms_that_moved_over_0.15_angstrom": {"Al3": [6.44, 8.96, 8.46], "Al7": [7.24, 7.07, 10.16], "Al17": [3.66, 9.01, 5.32], "O25": [4.71, 5.86, 2.49], "O26": [9.07, 6.29, 6.63], "O29": [6.55, 7.21, 8.26], "O43": [4.73, 9.41, 8.53], "O49": [1.22, 8.11, 4.79], "O59": [6.48, 8.31, 2.14], "O64": [4.81, 4.22, 8.14], "O65": [5.47, 5.89, 5.08], "O67": [2.39, 6.84, 1.53], "O68": [2.64, 5.5, 3.99], "O70": [8.92, 2.81, 10.45], "O73": [4.02, 7.61, 6.45], "O74": [7.06, 8.91, 10.12], "O76": [5.62, 3.26, 5.63], "O81": [10.24, 8.74, 2.68], "O87": [2.78, 5.0, 6.13], "O88": [0.87, 5.65, 5.29], "Zr90": [4.47, 4.25, 4.17], "Zr93": [5.15, 6.12, 7.29], "Zr98": [7.61, 5.79, 5.14], "Zr102": [10.6, 7.65, 5.91], "Zr105": [0.76, 4.65, 7.33], "Zr107": [10.29, 4.56, 3.8], "C110": [2.12, 5.41, 5.14]}}, {"charge": "0", "unpaired_electrons": 1, "carriers": "on or beside the defect", "formation_energy_in_r2scan_ev": 7.4, "bonds_of_the_added_C": "O at 1.34, O at 1.35, O at 1.38 Å", "atoms_with_most_spin": [{"atom": "C110", "spin": 0.63}], "other_minima": [{"uncorrected_energy_over_this_in_hse06_ev": 0.32, "unpaired_electrons": 1}], "unpaired_electrons_tried_in_either_method": [1], "starts": {"HSE06": 2, "r²SCAN": 15}, "largest_force_ev_per_angstrom": 0.021, "relaxed_positions_of_atoms_that_moved_over_0.15_angstrom": {"Al3": [6.44, 8.95, 8.45], "Al7": [7.23, 7.05, 10.14], "Al10": [1.58, 1.8, 9.22], "Al17": [3.69, 9.02, 5.32], "O20": [8.47, 7.0, 11.54], "O25": [4.69, 5.88, 2.47], "O29": [6.52, 7.2, 8.27], "O43": [4.74, 9.43, 8.55], "O46": [3.94, 6.73, 8.77], "O49": [1.14, 8.2, 4.76], "O59": [6.47, 8.31, 2.13], "O64": [4.8, 4.23, 8.18], "O69": [3.8, 2.42, 10.12], "O73": [4.09, 7.65, 6.47], "O74": [7.07, 8.89, 10.11], "O81": [10.21, 8.75, 2.61], "O87": [2.79, 5.01, 6.14], "O88": [0.81, 5.73, 5.33], "Zr93": [5.11, 6.1, 7.27], "Zr98": [7.6, 5.81, 5.13], "Zr102": [10.61, 7.62, 5.91], "C110": [2.18, 5.75, 5.19]}}, {"charge": "−1", "unpaired_electrons": 0, "carriers": "on or beside the defect", "lowest_of_the_charges_tried_at_fermi_levels": "above 4.11 eV", "formation_energy_in_r2scan_ev": 10.3, "correction_included_in_hse06_ev": 0.14, "bonds_of_the_added_C": "O at 1.27, O at 1.29, Zr at 2.30 Å", "unpaired_electrons_tried_in_either_method": [0, 2], "starts": {"HSE06": 1, "r²SCAN": 27}, "largest_force_ev_per_angstrom": 0.036, "relaxed_positions_of_atoms_that_moved_over_0.15_angstrom": {"Al3": [6.43, 8.94, 8.45], "Al7": [7.19, 7.05, 10.16], "Al10": [1.53, 1.77, 9.11], "Al13": [8.47, 5.35, 7.9], "Al17": [3.74, 8.99, 5.32], "Al19": [1.76, 10.96, 6.7], "O20": [8.47, 7.02, 11.52], "O25": [4.66, 5.82, 2.57], "O26": [8.82, 6.57, 6.7], "O29": [6.5, 7.18, 8.33], "O31": [5.91, 6.35, 0.36], "O33": [9.82, 4.15, 7.91], "O41": [9.16, 10.79, 1.05], "O43": [4.72, 9.41, 8.55], "O44": [0.98, 0.75, 5.14], "O46": [3.91, 6.69, 8.74], "O49": [1.18, 8.02, 4.78], "O50": [11.0, 3.24, 5.52], "O53": [0.63, 1.2, 7.71], "O59": [6.44, 8.33, 2.11], "O61": [11.0, 1.57, 10.03], "O65": [5.58, 5.94, 5.03], "O67": [2.4, 6.82, 1.59], "O68": [2.42, 5.16, 4.34], "O69": [3.85, 2.42, 10.13], "O73": [4.12, 7.62, 6.46], "O74": [7.06, 8.9, 10.11], "O75": [3.44, 2.53, 4.65], "O76": [5.64, 3.24, 5.65], "O81": [10.23, 8.77, 2.6], "O87": [3.56, 4.9, 6.15], "O88": [0.04, 5.71, 5.64], "Zr90": [4.46, 4.28, 4.2], "Zr93": [5.13, 6.05, 7.26], "Zr98": [7.65, 5.84, 5.11], "Zr103": [9.37, 2.18, 8.45], "Zr105": [0.76, 4.74, 7.21], "C110": [2.4, 5.0, 5.63]}}]}